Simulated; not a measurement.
{"formula": "C14H13N3O4S2", "space_group": "P-1", "property": "spin–orbit splittings at the band edges", "method": {"name": "r²SCAN with spin–orbit coupling", "program": "dft", "known_error": "In our tests on 11 semiconductors with no atom heavier than tellurium, r²SCAN's split-off energies were typically 5% under the measured ones (in Carrier and Wei, arXiv:cond-mat/0403409), while its gaps are usually too narrow, and its spin splittings have had only one test against measurement (Sakano et al., arXiv:1205.3005)."}, "notes": ["The bands, and so the gap, were made self-consistent with spin–orbit coupling, with no atom moved.", "The crystal has an inversion, which with time reversal keeps every level twofold, so no band's spins are split.", "Coordinates of k are in the reciprocal axes of the conventional cell.", "The remaining notes are on the crystal's structure and ground state.", "In a crystal of molecules, the gap in r²SCAN+rVV10 was typically 35 to 45% narrower than by G₀W₀ in our tests."], "structure": {"cell": {"a": 6.738, "b": 7.971, "c": 13.423, "alpha": 86.7, "beta": 89.4, "gamma": 76.07}, "sites": [["C", "2i", 0.0482, 0.414, 0.2594], ["C", "2i", 0.0366, 0.423, 0.7953], ["C", "2i", 0.1423, 0.2706, 0.2089], ["C", "2i", 0.176, 0.6226, 0.6003], ["C", "2i", 0.1949, 0.1179, 0.7834], ["C", "2i", 0.2256, 0.1022, 0.26], ["C", "2i", 0.2559, 0.0868, 0.3638], ["C", "2i", 0.272, 0.9512, 0.2077], ["C", "2i", 0.3087, 0.853, 0.8876], ["C", "2i", 0.3193, 0.9278, 0.4156], ["C", "2i", 0.3267, 0.8388, 0.787], ["C", "2i", 0.3403, 0.7915, 0.2588], ["C", "2i", 0.3613, 0.7789, 0.3623], ["C", "2i", 0.365, 0.7134, 0.9677], ["H", "2i", 0.0868, 0.3952, 0.0858], ["H", "2i", 0.1124, 0.2935, 0.6659], ["H", "2i", 0.1916, 0.752, 0.6153], ["H", "2i", 0.1926, 0.6018, 0.5212], ["H", "2i", 0.2515, 0.9613, 0.1276], ["H", "2i", 0.2351, 0.7059, 0.0159], ["H", "2i", 0.2939, 0.5266, 0.6409], ["H", "2i", 0.3363, 0.9217, 0.496], ["H", "2i", 0.3754, 0.6747, 0.2176], ["H", "2i", 0.3915, 0.7187, 0.7523], ["H", "2i", 0.4112, 0.6534, 0.4014], ["H", "2i", 0.4154, 0.5895, 0.9333], ["H", "2i", 0.4906, 0.7308, 0.0139], ["O", "2i", 0.0356, 0.4103, 0.889], ["O", "2i", 0.1611, 0.2759, 0.1106], ["O", "2i", 0.1646, 0.2516, 0.5267], ["O", "2i", 0.3952, 0.3525, 0.4046], ["N", "2i", 0.0237, 0.4048, 0.3654], ["N", "2i", 0.1181, 0.283, 0.742], ["N", "2i", 0.2617, 0.9871, 0.7279], ["S", "2i", 0.2062, 0.0673, 0.9114], ["S", "2i", 0.2225, 0.2795, 0.4249]], "relaxed_in": "r²SCAN+rVV10", "starting_structure": "a measured one from the Crystallography Open Database"}, "values": {"r²SCAN_gap_without_the_coupling_eV": 2.15, "r²SCAN_gap_with_the_coupling_eV": 2.15, "valence_top_at": "zone-boundary point k = (0, 0.5, 0)", "conduction_bottom_at": "zone-boundary point k = (0.5, 0, 0)", "valence_spin_splitting_meV": 0, "valence_spin_splitting_coefficient_α_eV_Å": 0, "conduction_spin_splitting_meV": 0, "conduction_spin_splitting_coefficient_α_eV_Å": 0}, "ground_state": {"method": "r²SCAN+rVV10", "program": "dft", "energy_above_hull_meV_per_atom": 244, "magnetic_order": "none"}, "notes_on_the_results": {"notes": ["Without the coupling, neither edge is a threefold level that lies clear of the other bands, so no split-off energy is given.", "The remaining notes are on the crystal's structure and ground state.", "Its volume ends 6% smaller than in the measured structure from which it began. The calculation leaves out thermal and zero-point expansion."]}, "run_times": {"this_property": ["r²SCAN single point, 2 runs (72 atoms): 8 s (18 k-points) and 32 s (64 k-points) on 16 vCPUs.", "r²SCAN single point with band energies, 2 runs (72 atoms, 18 k-points): 15 s (bands at 36 k-points) and 20 s (bands at 60 k-points) on 16 vCPUs (AMD EPYC).", "r²SCAN+SOC single point with band energies (72 atoms, 18 k-points, with a search for the band edges over many further k-points): 97 s on 16 vCPUs (Intel Xeon).", "Together these used 46 vCPU-minutes."]}}